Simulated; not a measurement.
{"title": "A matched pair for the selective deposition of Mo: MoCl₅, with aniline as the inhibitor, on RuO₂(110) and on SiO₂", "precursor": "MoCl₅ [molybdenum pentachloride]", "inhibitor": "aniline", "series": ["Selective deposition: MoCl₅ [molybdenum pentachloride], after aniline, on two surfaces. The first is each member in turn, and the second is amorphous SiO₂ with 4.1 OH per nm²"], "method": "Plane-wave PAW DFT, on periodic slabs. Learned potentials quenched any glass and proposed the poses and paths, and r²SCAN+rVV10 refined the lowest, so it gives the structures, bond lengths and charges. The other functionals' energies are single points on those structures, with hybrids only where the slab has a gap. A lower pose or path may exist, and only a few sorts of first reaction were searched. On a layer those were up to three sorts at what is left of the surface, and one attack on the inhibitor.", "known_errors": "Such calculations failed our test of whether they predict a measured selectivity. A kinetic rule, which we fixed beforehand, turned their energies into a call of growth on one surface, on the other, or with no selectivity. It was right for 22 of 50 published cases (44%), where always saying “no selectivity” is right for 25. Of the 25 selective cases it got 6 and had 3 backwards, and it called 9 of the other 25 selective. Where all the functionals agreed it was right for 19 of 38. On 24 further cases it got 11, as does that same guess. This tests the slabs, the energies and that rule together, and says nothing of any one energy's accuracy. The simpler comparisons of rates that are given here weren't tested themselves, and neither they nor the methods' agreement should be read as a forecast of whether or where a film grows. Each surface is one small, ideal patch, which is taken to stay as it is. A rate is that of the most reactive site that was found, however scarce, so a face with few such sites can seem as reactive as one with many. Steps, grain boundaries, dirt, later reactions, the precursor's decomposition in the gas and the growth of nuclei are left out, so a ratio of first steps' rates isn't a film's selectivity. This method's transition states missed our check against measurements: r²SCAN+rVV10 put 18 of 19, mostly of small molecules on silicon and metals, lower against the gas than experiments do, and was off by 0.38 eV on average (76% of their mean size, or 3.7 decades in a rate at 250 °C), and rev-vdW-DF2 by 0.30 eV (59%). A second check judged r²SCAN+rVV10's mean errors by pass marks that we fixed beforehand. Its measurements are mostly of small molecules, and its desorptions mostly of weakly bound ones, near 200 K. The 55 free-energy barriers to desorption from metals were 22% off, mostly too high, which passes, but is no better than guessing one value for all (rev-vdW-DF2 was 30% off, mostly too low, and misses). Without Au and Ag r²SCAN+rVV10's error is 32%, which would miss. The 31 on bare oxides and graphite were 18% off, which passes (rev-vdW-DF2 was 29% off, and misses). The 20 prefactors of desorption were 1.5 decades off, mostly too high, which only just passes, but is no better than guessing one value for all. The 16 free-energy barriers to a first reaction on metals were 26% off, mostly too low, which misses (rev-vdW-DF2 was 26% off, mostly too low, and misses). The 14 free-energy barriers to a layer's decomposition on metals were 51% off, mostly too high, which misses, and is no better than guessing one value for all (rev-vdW-DF2 was 50% off, and misses). The worst was four times too high, in a perfect layer that left its fragments no free site, and 3 more layers gave no value. The 10 chances that a precursor reacts at a collision were 4.2 decades off, too high in 8, which misses, and is no better than guessing one value for all (rev-vdW-DF2 was 4.0 decades off, too high in 8, and misses). About half of those references are our estimates from the dose that saturates a face, whereas the calculation is for its best site. The 12 chances that H₂ or CH₄ reacts at a collision with a metal were 1.6 decades off, too high in 12, which passes (rev-vdW-DF2 was 1.0 decades off, too high in 10, and passes). The 43 full layers' densities were 27% off, which misses. On metals the outcome was right for 42 of 43 molecules that react on heating, and 18 of 27 that leave whole, which misses. Another 5 of its slowest cases hadn't ended. No rate was checked for a precursor of Mo, Ru or Hf, on a native oxide, or for any precursor on a layer. The SiO₂ slab isn't in its lowest form. The values here count from the slab as it was prepared, unless they say otherwise.", "definitions": "Energies are electronic ones, in eV, with no zero-point term. A binding energy, a top and a reaction energy count from the surface and the molecule apart, and are negative where they lie lower. A reaction's top is its highest saddle, or what stands in for one, and its products may lie higher still. Its barrier is that top above the whole molecule's bound state, as it's given. No barrier was searched between that state and the gas or a path's start, so the desorption barrier is taken as the binding's size. A reaction's values are those of the site where its path was followed, and its product may lie lower at another. A table of the fastest reaction's rates takes each method's own fastest at each temperature. But on a layer each reaction's way in from the gas was followed too, and gives the top where it's the harder step. A star marks what is bound to the surface, and ·H a molecule or ligand that has taken up a hydrogen.", "rates": {"about": "Rates are by transition-state theory, from each named method's energies on r²SCAN+rVV10's structures, with a value for each temperature. The spread is the range of the methods' logarithms. rev-vdW-DF2 and optB88-vdW are close kin, so their agreement shows little. Gases are ideal, with their translation, rigid rotation, symmetry number and spin. Calculated vibrations are r²SCAN+rVV10's harmonic ones, of the whole molecule and of the surface's light atoms that it engages. A small imaginary one counts as real, and any under 50 cm⁻¹ is raised to that. Vibrations from the clean face are r²SCAN+rVV10's harmonic ones for the same sort of state without the inhibitor, so they leave out any entropy that crowding takes. Estimated vibrations come from a rule of ours, which turns a gas's rigid motions into soft vibrations and is fitted to calculated ones, so their prefactors are only typical ones. On 919 calculated states, most of them outside that fit, it misses the free energy's thermal part by 12% on average (about 13-fold in a rate at 280 °C), and by far more with bulky ligands, so it's shifted to match a like calculated state where there is one. Every site is taken to cover 0.2 nm², to match the calculated one, to ignore its neighbours and to trap each molecule that strikes it while it's empty. Desorption follows from that by detailed balance. “At once” marks a constant over kT/h, about 10¹³ s⁻¹, where this theory fails and no spread is given. A reaction's rate is how fast an unreacted site is converted for good, if that were its only reaction. A product can fall back until its by-product leaves, or until a further step uses it up, which is assumed to take a second. Only the time that a site spends unreacted is counted, so a rate can exceed that step's. A reaction with no barrier, whose product lies below the bound molecule, is taken straight from the gas, with no wait as that molecule, so its rate is an upper limit. The rate includes the wait for a molecule, so it can't exceed the collisions, and methods that all reach that limit may still differ on the barrier. Tunnelling, other conformers and a weakly bound molecule's free gliding are left out, so the spread isn't the whole error. These are single steps on an ideal face, and not rates of growth.", "celsius": [250, 400, 550], "pressures_Pa": {"precursor": 10, "inhibitor": 100}}, "surfaces": {"RuO₂(110)": {"is": "bare RuO₂(110)", "note": "This slab's lowest state is magnetic in r²SCAN+rVV10, and more weakly so in RPBE, which wasn't checked against a measurement.", "work_function_eV": {"r²SCAN+rVV10": 5.67}}, "SiO₂": {"is": "amorphous SiO₂ with 4.1 OH per nm²", "note": "This is one patch of 1.5 nm² of one glass, whose sites differ from each other and from other patches'. It has strained small rings, and hollows about 5 Å deep.", "slab's_band_edges_from_the_vacuum_eV": {"r²SCAN+rVV10": {"highest_filled": -8.15, "lowest_empty": -1.93}, "HSE06-D3(BJ)": {"highest_filled": -9.09, "lowest_empty": -1.75}}}}, "precursor_on_the_clean_surfaces": {"RuO₂(110)": {"cell": "1.18 nm², 108 atoms before the gas, 3×3 k-points and 540 eV", "whole_molecule": {"held_by": "2 bonds between its Cl and the face's Ru", "shortest_distances_Å": {"its Cl to the face's Ru": 2.4}, "its_most_stretched_bond": "Mo–Cl, by 9%", "bader_charge_of_the_bound_molecule_e": -0.37, "binding_energy_eV": {"r²SCAN+rVV10": -2.33, "rev-vdW-DF2": -2.08, "optB88-vdW": -2.26, "spread": "0.25 eV (11%)"}, "vibrations": "calculated", "desorption": {"log10_prefactor_per_second_at_400_C": 17.5, "log10_rate_constant_per_second": {"r²SCAN+rVV10": [-3.6, 1.1, 4.1], "rev-vdW-DF2": [-1.2, 3.0, 5.6], "optB88-vdW": [-2.9, 1.7, 4.5], "spread": [2.4, 1.9, 1.5]}}}, "fastest_reaction_by_r²SCAN+rVV10_at_400_C": {"equation": "MoCl₅ → MoCl₃* + Cl* + Cl*", "doubts": ["Some of these results are doubtful; see the notes after them."], "sort": "a reaction in which its Mo–Cl bond parts", "lengths_at_its_top_Å": {"Mo–Cl, parting": 2.37}, "bader_charge_of_the_gas's_atoms_at_its_end_e": 0.1, "reaction_energy_eV": {"r²SCAN+rVV10": -5.37, "rev-vdW-DF2": -5.2, "optB88-vdW": -5.32, "spread": "0.17 eV (3%)"}, "vibrations": "calculated and estimated", "log10_prefactor_per_second_at_400_C": 12.1, "notes_on_the_results": {"doubts": ["Its saddle is very loose, or another motion's."]}}, "other_reactions": [{"equation": "MoCl₅ → MoCl₄* + Cl*", "doubts": ["Some of these results are doubtful; see the notes after them."], "r²SCAN+rVV10": {"reaction_energy_eV": -3.68}, "notes_on_the_results": {"doubts": ["Its saddle is very loose, or another motion's."]}}]}, "SiO₂": {"cell": "1.45 nm², 101 atoms before the gas, 1×1 k-points and 540 eV", "whole_molecule": {"held_by": "1 bond between its Mo and the face's O and 1 hydrogen bond between its Cl and the face's H", "shortest_distances_Å": {"its Mo to the face's O": 2.28, "its Cl to the face's H": 2.11}, "bader_charge_of_the_bound_molecule_e": -0.04, "binding_energy_eV": {"r²SCAN+rVV10": -1.08, "rev-vdW-DF2": -0.9, "optB88-vdW": -1.18, "HSE06-D3(BJ)": -1.15, "spread": "0.28 eV (26%)"}, "vibrations": "calculated", "desorption": {"log10_prefactor_per_second_at_400_C": 17.6, "log10_rate_constant_per_second": {"r²SCAN+rVV10": [8.3, 10.4, 11.7], "rev-vdW-DF2": [10.0, 11.7, 12.8], "optB88-vdW": [7.4, 9.7, 11.1], "HSE06-D3(BJ)": [7.6, 9.9, 11.3], "spread": [2.6, 2.0, 1.7]}}}, "fastest_reaction_by_r²SCAN+rVV10_at_400_C": {"equation": "O–H* + MoCl₅ → O–MoCl₄* + HCl", "doubts": ["Some of these results are doubtful; see the notes after them."], "sort": "exchange of its Cl with the face's O–H", "lengths_at_its_top_Å": {"O–H, parting": 1.83, "H–Cl, forming": 1.31, "Mo–O, forming": 1.96}, "reaction_energy_with_the_by_product_in_the_gas_eV": {"r²SCAN+rVV10": -0.2, "rev-vdW-DF2": -0.15, "optB88-vdW": -0.4, "HSE06-D3(BJ)": -0.35, "spread": "0.25 eV (125%)"}, "the_same_with_the_product_settled_to_a_lower_form_which_the_rates_do_not_use_eV": {"r²SCAN+rVV10": -0.67, "rev-vdW-DF2": -0.5, "optB88-vdW": -0.65, "HSE06-D3(BJ)": -0.72, "spread": "0.22 eV (33%)"}, "desorption_barrier_of_the_by_product_eV": {"r²SCAN+rVV10": 0.34, "rev-vdW-DF2": 0.31, "optB88-vdW": 0.4, "HSE06-D3(BJ)": 0.37, "spread": "0.09 eV (26%)"}, "vibrations": "calculated", "log10_prefactor_per_second_at_400_C": 13.3, "notes_on_the_results": {"doubts": ["Another proposed path, which might be lower, came to nothing in DFT."]}}, "other_reactions": [{"equation": "MoCl₅ → MoCl₄* + Cl*", "no_result": "DFT followed it, but its top, its product or its rate was unsound, so its values are left out. As calculated it wasn't clearly faster than those that are given, though it might be."}]}}, "inhibitor_on_the_clean_surfaces": {"RuO₂(110)": {"cell": "1.18 nm², 108 atoms before the gas, 3×3 k-points and 540 eV", "whole_molecule": {"held_by": "1 bond between its N and the face's Ru and 1 hydrogen bond between its H and the face's O", "shortest_distances_Å": {"its N to the face's Ru": 2.2, "its H to the face's O": 2.05}, "bader_charge_of_the_bound_molecule_e": 0.3, "binding_energy_eV": {"r²SCAN+rVV10": -2.5, "rev-vdW-DF2": -2.31, "optB88-vdW": -2.47, "spread": "0.19 eV (8%)"}, "vibrations": "calculated", "desorption": {"log10_prefactor_per_second_at_400_C": 18.4, "log10_rate_constant_per_second": {"r²SCAN+rVV10": [-4.2, 0.9, 4.0], "rev-vdW-DF2": [-2.4, 2.3, 5.2], "optB88-vdW": [-4.0, 1.0, 4.2], "spread": [1.8, 1.4, 1.2]}}}, "fastest_reaction_by_r²SCAN+rVV10_at_400_C": {"equation": "aniline → C₆H₆N* + H*, by C–H scission", "doubts": ["Some of these results are doubtful; see the notes after them."], "sort": "scission of one of its C–H bonds", "lengths_at_its_top_Å": {"C–H, parting": 1.4, "H–O, forming": 1.24}, "bader_charge_of_the_gas's_atoms_at_its_end_e": 0.46, "reaction_energy_eV": {"r²SCAN+rVV10": -2.49, "rev-vdW-DF2": -2.25, "optB88-vdW": -2.36, "spread": "0.24 eV (10%)"}, "vibrations": "calculated and estimated", "log10_prefactor_per_second_at_400_C": 12.8, "notes_on_the_results": {"doubts": ["By r²SCAN+rVV10 at 400 °C its product mostly falls back, so its rate rests on the assumed further step, and would be higher if that is quicker."]}}, "other_reactions": [{"equation": "aniline → NHPh* + H*, by N–H scission", "r²SCAN+rVV10": {"reaction_energy_eV": -2.41}, "notes_on_the_results": {"doubts": ["At 400 °C its product mostly falls back."]}}]}, "SiO₂": {"cell": "1.45 nm², 101 atoms before the gas, 1×1 k-points and 540 eV", "whole_molecule": {"held_by": "1 hydrogen bond between its N and the face's H", "shortest_distances_Å": {"its N to the face's H": 1.73}, "bader_charge_of_the_bound_molecule_e": 0.11, "binding_energy_eV": {"r²SCAN+rVV10": -1.13, "rev-vdW-DF2": -1.03, "optB88-vdW": -1.3, "HSE06-D3(BJ)": -1.16, "ωB97M-V": -1.17, "spread": "0.27 eV (24%)"}, "vibrations": "calculated", "desorption": {"log10_prefactor_per_second_at_400_C": 17.1, "log10_rate_constant_per_second": {"r²SCAN+rVV10": [7.5, 9.6, 11.0], "rev-vdW-DF2": [8.5, 10.4, 11.6], "optB88-vdW": [5.8, 8.4, 9.9], "HSE06-D3(BJ)": [7.2, 9.4, 10.8], "ωB97M-V": [7.1, 9.4, 10.8], "spread": [2.7, 2.0, 1.7]}}}, "fastest_reaction_by_r²SCAN+rVV10_at_400_C": {"equation": "OH* + aniline → NHPh* + H₂O", "doubts": ["Some of these results are doubtful; see the notes after them."], "sort": "condensation of its N–H with the face's O–H group", "lengths_at_its_top_Å": {"N–H, parting": 1.34, "O–H, parting": 1.34, "Si–N, forming": 1.85, "H–O, forming": 1.18}, "desorption_barrier_of_the_by_product_eV": {"r²SCAN+rVV10": 0.5, "rev-vdW-DF2": 0.38, "optB88-vdW": 0.46, "HSE06-D3(BJ)": 0.39, "ωB97M-V": 0.47, "spread": "0.12 eV (24%)"}, "vibrations": "calculated", "log10_prefactor_per_second_at_400_C": 11.8, "notes_on_the_results": {"doubts": ["An approximate top stands in for its transition state, so its rate is rough.", "Its top is a saddle that a separate search of ours found, and wasn't converged again here."]}}, "other_reactions": [{"equation": "aniline → NHPh* + H*, by N–H scission, opening one of the face's Si–O bonds", "r²SCAN+rVV10": {"reaction_energy_eV": -0.46}, "notes_on_the_results": {"doubts": ["At 400 °C its product mostly falls back."]}}]}}, "inhibitor_layers": {"RuO₂(110)": {"form": "a layer of C₆H₆N and H from aniline, held by N–Ru and C–Ru bonds (aniline → C₆H₆N* + H*)", "doubts": ["Some of these results are doubtful; see the notes after them."], "molecules_in_the_cell": 2, "molecules_per_nm2": 1.7, "height_Å": 3.6, "bonds_to_the_face": {"N–Ru": {"for_each_molecule": 1.0, "mean_Å": 2.03}, "C–Ru": {"for_each_molecule": 1.0, "mean_Å": 2.45}}, "share_of_the_face_hidden_from_above": 0.63, "widest_opening_from_above_Å": 4.3, "widest_opening_with_one_missing_Å": 6.6, "face's_protons_left_in_the_cell": {"O–H": 2}, "energy_of_adding_the_first_eV": {"r²SCAN+rVV10": -2.38, "rev-vdW-DF2": -2.24, "optB88-vdW": -2.39, "spread": "0.15 eV (6%)"}, "notes_on_the_results": {"doubts": ["By r²SCAN+rVV10's rates aniline → C₆H₆N* + H* (by scission of one of its C–H bonds) is likelier than this form, but left much more of the face open in the potential's search."]}}, "SiO₂": {"form": "a layer of C₆H₆N from aniline, held by N–Si bonds, in place of some of the face's OH (aniline + OH* → C₆H₆N* + H₂O)", "molecules_in_the_cell": 5, "molecules_per_nm2": 3.4, "height_Å": 3.9, "bonds_to_the_face": {"N–Si": {"mean_Å": 1.7}}, "hydrogen_bonds": {"the face's O–H to its N": {"for_each_molecule": 0.2, "mean_Å": 1.78}, "its N–H to the face's O": {"for_each_molecule": 0.2, "mean_Å": 2.17}}, "share_of_the_face_hidden_from_above": 0.81, "widest_opening_from_above_Å": 3.2, "widest_opening_with_one_missing_Å": 4.3, "energy_of_adding_the_first_eV": {"r²SCAN+rVV10": 0.11, "rev-vdW-DF2": 0.12, "optB88-vdW": -0.07, "HSE06-D3(BJ)": -0.05, "ωB97M-V": 0.0, "spread": "0.19 eV (173%)"}, "notes_on_the_results": {"doubts": ["By r²SCAN+rVV10 this form wouldn't be taken up in 100 s at 100 Pa and then stay for a second, between 100 and 300 °C, so the layer may not form.", "At 200 °C, with the inhibitor at 100 Pa and what it gives off at 0.1 Pa, this layer's free energy is about 0.4 eV a cell above that of a layer of 1 molecule, by r²SCAN+rVV10 and a lone molecule's thermal terms. So it would fill only with more of the inhibitor, or less of that gas."]}}}, "precursor_on_a_full_layer": {"RuO₂(110)": {"note": "These take the layer as given, though r²SCAN+rVV10 doesn't show it to stay at 400 or 550 °C.", "cell": "1.18 nm², with 136 atoms in the slab and its layer, 2×2 k-points and a cutoff of 540 eV", "not_searched": ["No further reaction was searched, since in the learned potential the precursor reacts freely with the face itself."], "whole_molecule": {"held_by": "bonding of its Mo to the face's O, bonding of its Cl to the face's Ru and hydrogen bonding of its Cl to an inhibitor's H", "shortest_distances_Å": {"its Cl to an inhibitor's H": 1.95, "its Cl to the face's Ru": 2.46, "its Mo to the face's O": 1.8}, "height_of_its_Mo_above_the_undisturbed_layer's_highest_heavy_atom_Å": -0.8, "bader_charge_of_the_bound_molecule_e": -0.47, "binding_energy_eV": {"r²SCAN+rVV10": -2.9, "rev-vdW-DF2": -2.53, "optB88-vdW": -2.83, "spread": "0.37 eV (13%)"}, "vibrations": "estimated", "desorption": {"log10_prefactor_per_second_at_400_C": 18.6, "log10_rate_constant_per_second": {"r²SCAN+rVV10": [-8.5, -2.5, 1.3], "rev-vdW-DF2": [-5.0, 0.3, 3.6], "optB88-vdW": [-7.9, -2.0, 1.8], "spread": [3.5, 2.8, 2.3]}}}}, "SiO₂": "It wasn't calculated, since this layer isn't shown to stay at any of these temperatures, by any of the methods."}, "precursor_on_a_layer_with_one_molecule_missing": {"RuO₂(110)": {"note": "These take the layer as given, though r²SCAN+rVV10 doesn't show it to stay at 400 or 550 °C.", "cell": "1.18 nm², with 122 atoms in the slab and its layer, 2×2 k-points and a cutoff of 540 eV", "not_searched": ["No further reaction was searched, since in the learned potential the precursor reacts freely with the face itself."], "whole_molecule": {"held_by": "bonding of its Mo to the face's O, bonding of its Cl to the face's Ru and hydrogen bonding of its Cl to an inhibitor's H", "shortest_distances_Å": {"its Cl to an inhibitor's H": 1.92, "its Cl to the face's Ru": 2.42, "its Mo to the face's O": 1.85}, "height_of_its_Mo_above_the_undisturbed_layer's_highest_heavy_atom_Å": -0.7, "bader_charge_of_the_bound_molecule_e": -0.29, "binding_energy_eV": {"r²SCAN+rVV10": -2.68, "rev-vdW-DF2": -2.47, "optB88-vdW": -2.71, "spread": "0.24 eV (9%)"}, "vibrations": "estimated", "desorption": {"log10_prefactor_per_second_at_400_C": 18.6, "log10_rate_constant_per_second": {"r²SCAN+rVV10": [-6.4, -0.8, 2.7], "rev-vdW-DF2": [-4.4, 0.8, 4.0], "optB88-vdW": [-6.7, -1.0, 2.5], "spread": [2.3, 1.8, 1.5]}}}, "fastest_reaction_by_r²SCAN+rVV10_at_400_C": {"equation": "MoCl₅ → its products* (Mo–Cl parted)", "doubts": ["Some of these results are doubtful; see the notes after them."], "sort": "the reaction of a pose as DFT relaxed it", "reaction_energy_eV": {"r²SCAN+rVV10": -3.32, "rev-vdW-DF2": -3.21, "optB88-vdW": -3.44, "spread": "0.23 eV (7%)"}, "vibrations": "estimated", "notes_on_the_results": {"doubts": ["No barrier was found on the path to its product, so its rate is an upper limit.", "That nothing hinders its way from the gas is the learned potential's finding alone."]}}, "other_reactions": [{"equation": "MoCl₅ → MoCl₄* + Cl*", "doubts": ["Some of these results are doubtful; see the notes after them."], "r²SCAN+rVV10": {"reaction_energy_eV": -3.42}, "notes_on_the_results": {"doubts": ["Its saddle wasn't followed down to the reactants and the products.", "Other bonds changed too, or an inhibitor was pushed up, and the energies include that."]}}], "notes_on_the_results": {"doubts": ["The precursor binds less strongly here than on the full layer. That layer's pose was tried here too, less the missing molecule, and did worse than there."]}}, "SiO₂": "It wasn't calculated, since this layer isn't shown to stay at any of these temperatures, by any of the methods."}, "comparison": {"about": "These are calculated steps on ideal slabs, and no forecast of whether or where a film grows, even where the methods agree. A rule that we built on such steps called 22 of 50 published cases of selective deposition rightly (44%), where always saying “no selectivity” gets 25. What follows comes from the same states as the rates above. The precursor's uptake is how often an empty site gains it for at least a second. Where the bound molecule stays that long, every collision is assumed to count, less any that a calculated saddle before that state turns back. Otherwise it's the collisions times the chance of its likeliest reaction that leaves its central atom there. It has a range where a product can fall back or carry that atom off, or where the whole molecule, if it ignored its neighbours, would fill most sites but leaves within a second, as the further step that uses that state up takes a second or no time. Where r²SCAN+rVV10 has a by-product leave within that second, its calculated exit is the further step, and gives no range. By our own criterion the inhibitor stays where a lone molecule takes the layer's form within 100 s at 100 Pa, and then can't return to the gas within a second. A form that loses an H to a metal, or an acidic one to a bare metallic nitride's N or a metal's adsorbed O (whose hop to the metal is assumed), stays instead unless it's over 0.2 eV uphill in free energy, with that H adsorbed or gone as H₂ at 0.1 Pa, and always where we lack the H's energy. The layer is then taken to be complete, unless heat removes one of its molecules, or takes one over the top of a scission on a metal (other than a β hydrogen's), within a second, which may only thin it, and the precursor then has no rate. Nor has it where a form that wouldn't last crosses such a top, or loses one of two fragments other than H, sooner than it returns to the gas. Otherwise, where no form stays the surface is taken to be clean, though a few molecules may still break there, and where only another form does, whose layer wasn't calculated, the precursor has no rate. A layer is full by our own cut-off on what a further molecule gains, and a missing molecule's site is as it was before the inhibitor came. Further bonds, cross-links and reactions of a molecule's leftover ligands are left out, and only a few sorts of loss were searched. A form that has given off a by-product is assumed not to return, though on a hydroxylated oxide it might, by taking a neighbouring OH's proton.", "the_inhibitor's_fate": {"RuO₂(110)": {"note": "These leave out its decomposition, which has no calculated rate.", "r²SCAN+rVV10": ["stays unless it decomposes", "doesn't stay", "doesn't stay"], "rev-vdW-DF2": ["stays unless it decomposes", "doesn't stay", "doesn't stay"], "optB88-vdW": ["stays unless it decomposes", "doesn't stay", "doesn't stay"]}, "SiO₂": {"r²SCAN+rVV10": ["reacts too slowly to stay", "reacts too slowly to stay", "reacts too slowly to stay"], "rev-vdW-DF2": ["reacts too slowly to stay", "reacts too slowly to stay", "reacts too slowly to stay"], "optB88-vdW": ["reacts too slowly to stay", "reacts too slowly to stay", "reacts too slowly to stay"], "HSE06-D3(BJ)": ["reacts too slowly to stay", "reacts too slowly to stay", "reacts too slowly to stay"], "ωB97M-V": ["reacts too slowly to stay", "reacts too slowly to stay", "reacts too slowly to stay"]}}, "log10_of_the_precursor's_uptake_on_RuO₂(110)_over_that_on_SiO₂": {"without the inhibitor": {"r²SCAN+rVV10": [1.0, 1.8, 2.2], "rev-vdW-DF2": [2.0, 2.5, 2.8], "optB88-vdW": [0.0, 0.4, 1.0], "spread": [2.0, 2.1, 1.8]}}, "at_400_C": {"the inhibitor": "By r²SCAN+rVV10, on RuO₂(110) the inhibitor doesn't stay, and on SiO₂ it reacts too slowly to stay. On SiO₂ the inhibitor would react in about 10^3.9 s, so a longer dose or a slightly lower barrier would leave some of it. On SiO₂ the inhibitor's own barrier is rough, as its top is no saddle.", "without the inhibitor": "By r²SCAN+rVV10, on RuO₂(110) the precursor is taken up by reacting (MoCl₅ → MoCl₃* + Cl* + Cl*), at about 10^4 s⁻¹. On SiO₂ the precursor is taken up by reacting (O–H* + MoCl₅ → O–MoCl₄* + HCl), at about 10^2 s⁻¹. On SiO₂ that reaction may have an easier way than the one that is given, so the rate may be too low. Its calculated uptake is at least tenfold faster on RuO₂(110) by r²SCAN+rVV10 and rev-vdW-DF2, but within tenfold on the two by optB88-vdW. It's over 1 s⁻¹ on both by all 3 methods."}}, "run_times": {"about": "Measured hours of all the calculations that this pair draws on, most of which other records share. A card is a GPU.", "programs": ["dft", "dft", "PET-MAD-S 1.6.0", "PET-OMat-S 1.0.0", "simple-dftd3 1.7"], "r²SCAN+rVV10": {"core_hours": 2246.78}, "rev-vdW-DF2": {"core_hours": 168.47}, "optB88-vdW": {"core_hours": 133.56}, "HSE06-D3(BJ)": {"core_hours": 4.04, "card_hours": 0.14}, "ωB97M-V": {"core_hours": 6.77, "card_hours": 0.16}, "searches, and other runs": {"core_hours": 605.58, "card_hours": 0.18}}}